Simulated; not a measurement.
{"formula": "Ta6NbW", "space_group": "Cmmm", "property": "relaxed structure and formation energy", "method": {"name": "r²SCAN", "program": "dft", "known_error": "On alloys and other crystals with few anions or none in our tests, it missed measured formation enthalpies by 0.05 eV per atom and volumes by 1.5% on average. Its competing phases and elements may have used any of our builds. Put on one zero, their energies agreed within 0.13 meV per atom in nine of ten, but about one magnetic run in fifty ended in another state."}, "notes": ["A learned potential took the relaxation's first steps, and DFT finished it. No distortion of lower symmetry was looked for, except any that an order of spins or orbitals brings, so the crystal may be unstable against one.", "The values with spin–orbit coupling rest on a further run, with no atom moved. All the others leave it out.", "The hull is built from a list of measured and predicted phases of these elements, in the same method. Most of those were relaxed by a learned potential and then loosely by DFT, which in a few left the potential's cell as it was.", "In our tests the cohesive energies of 22 transition metals missed by 0.4 eV per atom on average, and a compound carries its elements' errors in proportion.", "The states at the Fermi level are averaged over about 0.1 eV.", "A label such as Ta1 counts that element's sites, in the structure's order.", "The formation energy is relative to bcc Ta, bcc Nb and bcc W.", "Our list of phases has no other structure of this formula, so none was compared."], "structure": {"cell": {"a": 6.578, "b": 9.286, "c": 4.642}, "sites": [["Ta", "4e", 0.25, 0.25, 0], ["Ta", "4h", 0.2551, 0, 0.5], ["Ta", "4j", 0, 0.2487, 0.5], ["Nb", "2a", 0, 0, 0], ["W", "2b", 0.5, 0, 0]], "relaxed_in": "r²SCAN", "before_relaxation": {"source": "a calculated one from the Alexandria database", "space_group": "Cmmm", "cell": {"a": 6.64, "b": 9.323, "c": 4.649}, "sites": [["Ta", "4e", 0.25, 0.25, 0], ["Ta", "4h", 0.2551, 0, 0.5], ["Ta", "4j", 0, 0.2489, 0.5], ["Nb", "2a", 0, 0, 0], ["W", "2b", 0.5, 0, 0]]}}, "values": {"formation_energy_eV_per_atom": -0.016, "energy_above_hull_meV_per_atom": 20, "cohesive_energy_eV_per_atom": 7.78, "band_gap_eV": 0.0, "states_at_fermi_level_per_eV_per_atom": 1.15, "unenhanced_sommerfeld_coefficient_mJ_per_K2_per_mol_of_atoms": 2.72, "density_g_per_cm3": 15.96, "volume_Å3_per_atom": 17.72, "magnetic_order": "none", "formation_energy_with_spin_orbit_eV_per_atom": -0.016, "band_gap_with_spin_orbit_eV": 0.0, "states_at_fermi_level_with_spin_orbit_per_eV_per_atom": 1.18, "dimensions_of_bonding": 3, "is_polar": false, "nearest_neighbours_Å": {"Ta–W": 2.83, "Ta–Ta": 2.84, "Ta–Nb": 2.85}, "neighbours": {"Ta1": "10 Ta (4 at 2.84, 4 at 3.28 and 2 at 3.29 Å), 2 Nb at 2.85 Å and 2 W at 2.85 Å", "Ta2": "2 W at 2.83 Å, 10 Ta (4 at 2.84 to 2.86 and 6 at 3.22 to 3.36 Å) and 2 Nb at 2.86 Å", "Ta3": "10 Ta (6 at 2.84, 2 at 2.86 and 2 at 3.29 Å), 2 Nb at 3.27 Å and 2 W at 3.29 Å", "Nb": "12 Ta (4 at 2.85, 4 at 2.86 and 4 at 3.27 Å) and 2 W at 3.29 Å", "W": "12 Ta (4 at 2.83, 4 at 2.85 and 4 at 3.29 Å) and 2 Nb at 3.29 Å"}, "lowest_mixture_of_other_formulas": [{"formula": "Ta3W", "space_group": "Immm", "share_of_atoms": 0.5, "formation_energy_eV_per_atom": -0.064, "structure_is_from": "Alexandria"}, {"formula": "Ta", "space_group": "P-42_1m", "share_of_atoms": 0.292, "formation_energy_eV_per_atom": -0.01, "lies_below_the_elements_reference": true, "structure_is_from": "the Materials Project"}, {"formula": "Ta2Nb3", "space_group": "C2/m", "share_of_atoms": 0.208, "formation_energy_eV_per_atom": -0.005, "structure_is_by_analogy": true}], "energy_above_that_mixture_meV_per_atom": 20}, "notes_on_the_results": {"notes": ["The relaxed crystal is itself among the listed phases, one from Alexandria.", "No lower state came from starting with parallel or opposed spins."]}, "run_times": {"relaxation_and_ground_state": ["The learned potential PET-MAD, first guess at the structure, which DFT may not use (8 atoms): 14 s on 4 vCPUs (Intel Xeon).", "r²SCAN single point, 19 runs (8 atoms): from 9 s (216 k-points, light settings) to 29 s (216 k-points, spin-polarised, light settings) on 4 vCPUs (AMD EPYC), summing to 5.3 min.", "r²SCAN single point (16 atoms, 108 k-points, spin-polarised, light settings): 19 s on 16 vCPUs (AMD EPYC).", "r²SCAN relaxation (8 atoms, 256 k-points, 5 steps): 8 s on 16 vCPUs (AMD EPYC).", "r²SCAN single point with band energies (8 atoms, 288 k-points, bands at 260 k-points): 9 s on 16 vCPUs (AMD EPYC).", "r²SCAN single point with density of states (8 atoms, 175 k-points, 1,400-point k-mesh for the density of states): 10 s on 16 vCPUs (AMD EPYC).", "r²SCAN+SOC single point with density of states (8 atoms, 175 k-points, 1,400-point k-mesh for the density of states): 28 s on 16 vCPUs (AMD EPYC).", "Together these used 42 vCPU-minutes."]}}